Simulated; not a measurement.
{"formula": "Mn2Mo3O8", "space_group": "P6_3mc", "property": "relaxed structure and ground state", "method": {"name": "vdW-DF-cx", "program": "VASP 6.6.1", "in_general": "The crystal is relaxed with density functional theory in VASP, a plane-wave PAW code, using vdW-DF-cx, a nonlocal van der Waals functional, with spin. DFT starts from a learned potential's guess (PET-MAD or PET-OMat) where that lies near the starting structure, and from the starting structure too where the guess goes far. A few collinear magnetic orders are tried wherever a moment survives, and the relaxation keeps the starting symmetry unless such an order lowers it. All this is at 0 K, for perfectly ordered crystals, without zero-point energy, spin–orbit coupling or a Hubbard U. VASP gives the energies, forces and stresses, and our own optimiser moves the atoms and the cell, with the stress corrected for the finite cutoff.", "caveats": ["This functional's exchange is a GGA's, which makes a magnetic insulator's gap far too narrow, or closes it. In our test rev-vdW-DF2 gave NiCl₂ 1.0 eV, where HSE06 gave 4.2."]}, "notes": ["This functional's exchange is a GGA's, which makes a magnetic insulator's gap far too narrow, or closes it. In our test rev-vdW-DF2 gave NiCl₂ 1.0 eV, where HSE06 gave 4.2."], "structure": {"cell": {"a": 5.773, "c": 10.12}, "sites": [["Mn", "2b", "1/3", "2/3", 0], ["Mn", "2b", "1/3", "2/3", 0.4347], ["Mo", "6c", 0.1458, 0.8542, 0.7013], ["O", "2a", 0, 0, 0.0615], ["O", "2b", "1/3", "2/3", 0.8033], ["O", "6c", 0.1644, 0.8356, 0.3195], ["O", "6c", 0.4887, 0.5113, 0.5889]], "relaxed_in": "vdW-DF-cx", "starting_structure": "a measured one from the Crystallography Open Database", "before_relaxation": {"space_group": "P6_3mc", "cell": {"a": 5.8, "c": 10.242}, "sites": [["Mn", "2b", "1/3", "2/3", 0], ["Mn", "2b", "1/3", "2/3", 0.4382], ["Mo", "6c", 0.1459, 0.8541, 0.702], ["O", "2a", 0, 0, 0.0642], ["O", "2b", "1/3", "2/3", 0.8036], ["O", "6c", 0.1646, 0.8354, 0.3166], ["O", "6c", 0.4874, 0.5126, 0.5918]]}}, "values": {"volume_Å3_per_atom": 11.23, "density_g_per_cm3": 5.98, "formation_energy_eV_per_atom": -1.896, "band_gap_eV": 0.56, "least_direct_gap_eV": 0.71, "magnetic_order": "ferrimagnetic", "net_spin_moment_μB_per_formula_unit": 0.0, "largest_atomic_spin_moment_μB": 3.86}, "measured": ["Measured at an unlisted temperature: a = 5.800 Å and c = 10.242 Å (Abe et al., Journal of Solid State Chemistry, 2009; COD 1563739). The relaxed volume is 2.1% smaller. In the measured cell, the relaxed fractional coordinates put every atom within 0.04 Å of its measured place."], "notes_on_the_results": {"notes": ["Relaxed Mn₂Mo₃O₈: space group P6_3mc, 26 atoms in the primitive cell, 11.23 Å³ per atom, 5.98 g/cm³", "Neighbours: Mn1 has 4 O at 1.99 Å [MnO₄ tetrahedron, angles 101 to 117°]. Mn2 has 6 O (3 at 2.05 and 3 at 2.20 Å) [MnO₆ octahedron, angles 75 to 96°]. Mo has 6 O at 1.97 to 2.14 Å and 2 Mo at 2.52 Å [MoO₆ octahedron, angles 78 to 101°]. O1 has 3 Mo at 2.03 Å. O2 has 1 Mn at 1.99 Å and 3 Mo at 2.14 Å. O3 has 2 Mo at 1.97 Å and 1 Mn at 2.05 Å. O4 has 2 Mn at 1.99 and 2.20 Å and 2 Mo at 2.08 Å. The shortest Mn–Mo distance is 3.29 Å and Mn–Mn 3.40 Å.", "DFT ends in this structure from the starting structure. From a learned potential's guess it ends with 6 of the 26 atoms over 0.15 Å from their places here, by up to 0.15 Å for O, in a cell that is strained by up to 5%, and with other spins. That is 1118 meV higher for all 26 atoms together, though on another k-mesh.", "Formation energy: −1.896 eV per atom, from antiferromagnetic fcc Mn (space group Fm-3m, not its usual form), bcc Mo (space group Im-3m) and O₂ molecules.", "Magnetism: ferrimagnetic, with no net moment. Spins are opposed in all of the Mn1–Mn2 pairs at 3.40 Å and in all at 4.40 Å. The moments within atomic spheres, whose radii are about 0.4 of each atom's shortest bond and so grow with it, are Mn1 3.76, Mn2 −3.86, O2 0.03 μB.", "This is the lowest state found from 11 collinear starts. On the structure relaxed from parallel spins, rougher runs with fewer k-points give the states these energies in meV per Mn, by the share of Mn1–Mn2 pairs that are opposed: this order (all at 3.40 Å and all at 4.39 Å), −39; all at 3.40 Å and none at 4.39 Å, −36; 2/3 at 3.40 Å and none at 4.39 Å, −32; 2/3 at 3.40 Å and all at 4.39 Å, −32; parallel, 0. With each relaxed and with the full k-points, this state lies 41 meV per Mn below parallel spins. The list leaves out further states, from −24 up.", "Band gap (vdW-DF-cx): 0.56 eV, from the top of the valence bands at M in the spin of the negative moments to the bottom of the conduction bands at M in the other. The least direct gap within one spin is 0.71 eV, at M."]}, "run_times": {"this_calculation": ["VASP, vdW-DF-cx single point, 47 runs (spin-polarised): from 97 s (26 atoms, 75 k-points, light settings) to 5.2 h (52 atoms, 54 k-points, light settings) on 32 vCPUs, summing to 17 h.", "The learned potential PET-OMat, finite-difference Hessian to precondition DFT's relaxation, 14 runs (26 atoms): 9 to 13 s each on 4 vCPUs, summing to 2.5 min.", "VASP, vdW-DF-cx relaxation, 14 runs (26 atoms, spin-polarised): from 7.8 min (75 k-points, 3 steps) to 81 min (75 k-points, 18 steps) on 32 vCPUs, summing to 6.4 h.", "VASP, vdW-DF-cx single point with band energies (26 atoms, 75 k-points, bands at 69 k-points, spin-polarised): 16 min on 32 vCPUs (Intel Xeon).", "Together these used 754 vCPU-hours."]}}